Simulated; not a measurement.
{"formula": "Ti4Pd3Au2", "space_group": "C2/m", "property": "electric field gradients and quadrupole couplings", "method": {"name": "r²SCAN", "program": "our DFT code", "known_error": "These runs use our DFT code's usual PAW data, as the ground state did."}, "notes": ["The gradients are for atoms at rest. Vzz is the tensor's principal value of largest size. A coupling is the size of eQVzz/h, for the isotope's tabulated quadrupole moment Q (Stone, IAEA, INDC(NDS)-0833, 2021). A site's number counts its element's sites in the structure's order.", "Spin–orbit coupling is left out, which can move the gradients at and beside Au. In our tests it moved some heavy elements' by next to nothing, and Bi's in Bi₂Se₃ by over half.", "The gradients are those of the magnetic state, whose order, uneven filling of the orbitals or slight distortion can give a site a gradient or an asymmetry that the structure's symmetry forbids. Where it makes a site's atoms differ, the largest is given. An NQR line leaves out the hyperfine field of that order, which would split it.", "The remaining notes are on the crystal's structure and ground state.", "r²SCAN can give a metal moments that are too large, or that the real one lacks, and can choose the wrong order."], "caution": "Some of these results are doubtful; see the notes after them.", "structure": {"cell": {"a": 8.882, "b": 4.034, "c": 8.394, "beta": 107.64}, "sites": [["Ti", "4i", 0.0186, 0, 0.3426], ["Ti", "4i", 0.3382, 0, 0.118], ["Pd", "2a", 0, 0, 0], ["Pd", "4i", 0.3379, 0, 0.4423], ["Au", "4i", 0.3265, 0, 0.7852]], "relaxed_in": "r²SCAN", "starting_structure": "a calculated one from the Alexandria database"}, "values": {"sites": {"Ti1": {"Vzz_1e21_V_per_m2": 0.88, "asymmetry": 0.41, "isotope": "49Ti", "quadrupole_coupling_size_MHz": 5.26, "highest_NQR_line_MHz": 1.11}, "Ti2": {"Vzz_1e21_V_per_m2": -0.91, "asymmetry": 0.82, "isotope": "49Ti", "quadrupole_coupling_size_MHz": 5.42, "highest_NQR_line_MHz": 1.08}, "Pd1": {"Vzz_1e21_V_per_m2": -2.15, "asymmetry": 0.19, "isotope": "105Pd", "quadrupole_coupling_size_MHz": 34.4, "highest_NQR_line_MHz": 10.2}, "Pd2": {"Vzz_1e21_V_per_m2": -1.37, "asymmetry": 0.35, "isotope": "105Pd", "quadrupole_coupling_size_MHz": 21.8, "highest_NQR_line_MHz": 6.39}, "Au": {"Vzz_1e21_V_per_m2": -5.34, "asymmetry": 0.37, "Vzz_axis": "towards a neighbouring Ti", "isotope": "197Au", "quadrupole_coupling_size_MHz": 70.6, "highest_NQR_line_MHz": 36.1}}}, "ground_state": {"method": "r²SCAN", "program": "our DFT code", "energy_above_hull_meV_per_atom": 49, "magnetic_order": "antiferromagnetic"}, "repeats": [{"of": "a calculation of field gradients", "report": ["Electric field gradients at Au, by VASP in r²SCAN, for the crystal at rest. Vzz is the tensor's principal value of largest size, in 10²¹ V/m², and η its asymmetry. C_Q is the size of eQVzz/h, for ¹⁹⁷Au, which has spin 3/2 and Q = +547 mb. Every atom is held where it was in our DFT code's calculation of the field gradients.", "Au: Vzz = −5.79 towards a neighbouring Ti and η = 0.22, so ¹⁹⁷Au has C_Q = 76.6 MHz and its NQR line at 38.6 MHz.", "Vzz at other sites: Ti1 +0.88, Ti2 −0.89, Pd1 −2.14, Pd2 −1.54.", "Spin–orbit coupling is left out, which can move the gradients at and beside Au.", "The number of sites follows from the structure, which the repeat holds, so it isn't checked.", "In our repeats of about 150 crystals, VASP's gradients of over 10²¹ V/m² at Os to Hg differed in size from those of our DFT code by a median 19%, and were the larger four times in five."]}], "notes_on_the_results": {"notes": ["By Löwdin's projections in our DFT code, Au's d orbitals hold 9.55 electrons, and dxy + dx²−y² − (dxz + dyz)/2 − dz² is +0.02, with z along the axis of Vzz. These counts move charge from anions to cations, so they compare only between sites with like neighbours, and to about 0.03 electron. A positive imbalance makes Vzz more positive, but uneven p orbitals, which aren't counted, often outweigh it.", "The gradient at Pd1 and Pd2 is what is left of large parts that cancel. In our repeats of gradients over 0.3 × 10²¹ V/m² that passed our other checks, our DFT code's and VASP's sizes differed by over a quarter at 3 of 36 sites of Pd.", "The gradient at Au is less sure than the known error says. Those of linear gold(I) were 11 to 38% too small, and those of square-planar gold(III) up to 1.9 mm/s off, most of all where the measured one is near zero.", "At Ti1, Ti2, Pd1 and Pd2, a coarser mesh of k-points may change the gradient by up to a quarter, or by 0.04 × 10²¹ V/m² where it is small.", "Where the asymmetry is near 1, Vzz's sign and axis say little."]}, "run_times": {"this_property": ["Our DFT code, r²SCAN single point with electric field gradients (18 atoms, 768 k-points, spin-polarised): 5.6 min on 16 vCPUs (Intel Xeon).", "Our DFT code, r²SCAN single point with electric field gradients on a coarser k-mesh as a check (18 atoms, 360 k-points, spin-polarised): 3.3 min on 16 vCPUs (Intel Xeon).", "Our DFT code, r²SCAN single point (18 atoms, 405 k-points, spin-polarised): 55 s on 16 vCPUs (AMD EPYC).", "Together these used 2.6 vCPU-hours."]}}